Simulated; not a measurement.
{"material": "amorphous SiO₂/largely crystalline HfO₂ with an oxide layer of 75% P and 25% Li", "family": "dipole layers between amorphous silica and largely crystalline hafnia", "design": {"dopant": "Li", "codopant": "P", "share": 75}, "added_cations_1e14_per_cm2": {"Li": 1.81, "P": 5.44}, "method": "Learned potentials made this structure. NEP89 quenched the two films, and PET-MAD relaxed them, and then, with every mass set to 25 u, melted the middle of the stack at 5000 K, held it at 3200 K for 4.5 ps, cooled it to 1400 K in 9 ps and then to 100 K, and relaxed it. r²SCAN at 500 eV (PAW, Γ point, dipole correction) then relaxed it for up to 12 steps, towards 0.12 eV/Å. Atoms tagged 0 stayed where the potentials put them, and those tagged 2 moved as one body. The undoped stacks' and crystalline oxides' values were calculated beforehand in the DFT code, with the same PAW files. A threshold shift is the vacuum step of a blank, which is the same stack with a layer of HfO₂, less this stack's. In trials with P alone, no chain of bonds joined the silica to the hafnia in 3 of 16 cells. The shift of such a cell is that of two separate faces with the oxide between them, and not of a bonded gate stack.", "check_against_measurements": "This method missed its check: for six elements, differences between mean shifts were 0.32 V off, where 0.25 was allowed and predicting no change gives 0.44. That supports a large change's direction, and not its size. The other quantities are unchecked. No measured shift was compared for Li. No measured shift was compared for P.", "limits": "There is no silicon channel, gate metal or fixed charge, and the layer was put at the interface by hand. The potentials have no explicit long-range electrostatics. PET-MAD's energies favour large dipoles more than r²SCAN's do, so it probably exaggerates differences between layers. The slab's free faces can set its gap. The melt's height is fixed by an assumed volume for each oxide, which the added thickness mostly repeats.", "note": "This is one small glass. Its step scatters from glass to glass by 0.6 to 1.2 V, depending on the layer, so only the mean of many is a prediction. A state's shares are as the DFT code divides it among the atoms, and another division would give other shares.", "zero_of_the_shifts": "The blank only adds HfO₂ to HfO₂, which should shift nothing, yet its vacuum step lies 0.26 ± 0.05 V from that of the stack with no layer, for an unknown cause. So the zero of these shifts is unsure by about that much, and those from the blank were mostly more negative than the measured ones.", "threshold_shift_of_all_cells_V": {"mean": -0.681, "standard_error": 0.123, "cells": 127, "mean_from_the_stack_with_no_layer": -0.417}, "r2SCAN": {"vacuum_step_hafnia_less_silica_eV": -2.068, "slab_gap_eV": 2.934, "highest_filled_state_shares": {"O": 0.95, "Si": 0.0, "Hf": 0.0, "P": 0.04, "Li": 0.01}, "lowest_empty_state_shares": {"O": 0.4, "Si": 0.0, "Hf": 0.6, "P": 0.0, "Li": 0.0}, "threshold_shift_V": 0.069, "largest_force_left_eV_per_angstrom": 0.093, "dopants": {"Li": {"effective_coordination_number": 2.9, "oxygen_bond_angstrom": 1.969, "share_of_its_oxygens_on_Si": 0.29, "share_of_its_oxygens_on_Hf": 0.57}, "P": {"effective_coordination_number": 3.88, "oxygen_bond_angstrom": 1.537, "share_of_its_oxygens_on_Si": 0.04, "share_of_its_oxygens_on_Hf": 0.83}}, "Si_O_Si_bridges": 47, "oxygens_on_one_Si": 2, "O_O_bonds": 0}, "HSE06_on_that_structure": {"vacuum_step_hafnia_less_silica_eV": -2.225, "slab_gap_eV": 4.006}, "structure_from_the_learned_potentials": {"cell_angstrom": [10.5, 10.5, 30.0], "elements": "O O O O Si O O Si O O O Si O O Si O O Si O O O O O O O O O O Si O Si O Si O O Si O Si O O O O Si O Si O O Si O O Si Si Si O O Si O O O O O Si Si O Si Si O Si Si Si O O O O O O O O O O O Hf Hf O Hf Hf O O O O O O O O O O O O O Hf O Hf O Hf O O O Hf O O O O Hf O O O O O Hf O Hf O Hf Hf Hf Hf Hf Hf Hf Hf O O O Hf Hf O O Hf O O O Hf O Hf O O O O O O P P P O O O P Li O O O O P P O O O Li", "tags": "101111010100111100110011010010011000100010010101010101110000000101001001112111112221212111222121222222121211122211112212112111112122122222221112111111111111111111111111", "positions_angstrom": [[1.096, 2.023, 9.954], [8.316, 8.392, 5.634], [5.103, 4.21, 11.738], [1.914, 0.712, 12.042], [1.546, 2.212, 11.498], [9.078, 4.782, 12.461], [6.318, 6.711, 5.455], [4.122, 3.542, 10.626], [1.421, 1.264, 5.709], [6.442, 0.699, 10.709], [6.534, 1.057, 6.134], [5.37, 5.598, 6.147], [4.387, 9.668, 10.486], [4.113, 4.773, 9.557], [8.881, 9.027, 11.678], [0.273, 2.82, 12.29], [9.181, 1.003, 5.775], [1.27, 0.757, 9.006], [7.943, 10.074, 12.526], [8.218, 2.207, 11.963], [0.269, 9.429, 5.91], [5.67, 9.144, 5.942], [8.826, 7.576, 12.399], [3.408, 7.434, 9.37], [2.613, 5.385, 7.75], [6.866, 6.031, 11.972], [7.86, 4.992, 8.311], [8.038, 2.604, 7.492], [5.317, 5.746, 12.271], [3.978, 0.631, 5.91], [2.709, 4.539, 6.366], [9.027, 6.177, 10.254], [3.74, 8.184, 10.796], [3.137, 3.019, 6.663], [5.168, 0.045, 8.207], [8.206, 8.943, 8.534], [1.3, 9.892, 9.822], [0.126, 0.5, 6.292], [1.202, 4.577, 5.773], [2.591, 0.856, 8.079], [2.743, 3.281, 11.46], [9.595, 8.329, 7.955], [6.825, 8.054, 6.216], [4.581, 7.043, 11.585], [2.78, 1.459, 6.578], [4.458, 2.045, 9.978], [8.992, 4.563, 5.972], [8.447, 6.123, 11.787], [10.44, 6.802, 5.981], [8.455, 0.376, 17.711], [10.389, 5.257, 6.454], [1.404, 9.774, 11.442], [3.793, 6.082, 8.59], [10.395, 9.519, 11.933], [9.397, 3.65, 10.118], [7.144, 1.002, 12.158], [3.939, 5.173, 5.478], [8.042, 10.459, 7.968], [7.034, 8.044, 7.845], [0.086, 0.824, 7.905], [4.993, 6.322, 7.547], [9.786, 8.22, 6.34], [7.77, 4.099, 6.961], [8.324, 8.98, 10.149], [9.235, 4.966, 9.18], [5.086, 0.503, 9.808], [6.305, 4.276, 6.303], [5.329, 0.082, 6.584], [9.334, 3.345, 11.724], [7.97, 1.132, 6.856], [10.423, 5.112, 8.088], [2.412, 8.54, 11.672], [6.968, 3.966, 20.128], [4.068, 8.928, 19.073], [5.705, 7.088, 24.491], [8.336, 1.054, 15.225], [9.189, 5.284, 18.9], [0.092, 9.86, 16.735], [9.712, 0.037, 20.898], [4.738, 5.008, 18.488], [8.468, 1.836, 22.729], [1.748, 8.833, 24.117], [4.334, 0.085, 23.018], [9.888, 3.457, 20.813], [9.581, 3.586, 23.018], [8.539, 3.171, 19.096], [5.746, 5.331, 22.535], [4.547, 7.035, 20.953], [6.627, 9.793, 18.924], [9.361, 8.581, 18.737], [8.147, 7.082, 24.543], [2.895, 0.084, 24.542], [3.219, 5.335, 22.73], [4.637, 1.909, 18.905], [0.454, 7.086, 24.489], [4.491, 3.723, 20.848], [5.705, 3.584, 24.493], [0.497, 8.832, 22.532], [2.896, 3.584, 24.545], [1.747, 5.334, 24.117], [8.146, 0.084, 24.541], [7.0, 8.833, 24.118], [7.48, 8.656, 16.864], [1.748, 1.832, 24.117], [1.854, 4.964, 19.534], [0.496, 5.335, 22.531], [8.692, 5.423, 16.143], [5.567, 8.694, 20.237], [6.823, 7.026, 19.573], [3.218, 1.835, 22.729], [8.47, 8.833, 22.728], [8.467, 5.335, 22.727], [8.219, 6.803, 17.696], [8.142, 3.104, 17.11], [10.059, 7.377, 16.792], [1.208, 8.437, 18.523], [8.146, 3.586, 24.545], [5.746, 1.826, 22.535], [3.367, 0.237, 19.22], [0.495, 1.825, 22.533], [3.233, 3.592, 19.044], [1.675, 10.317, 20.3], [6.998, 1.832, 24.119], [5.717, 5.503, 20.346], [5.866, 2.041, 20.442], [0.146, 5.304, 20.315], [0.481, 1.58, 20.384], [6.274, 1.932, 15.333], [4.333, 3.585, 23.021], [9.822, 1.31, 16.482], [2.896, 7.084, 24.543], [5.746, 8.832, 22.535], [10.039, 7.095, 20.924], [9.584, 0.085, 23.016], [6.998, 5.334, 24.119], [3.218, 8.834, 22.728], [0.455, 3.586, 24.487], [4.333, 7.086, 23.018], [5.706, 0.085, 24.491], [0.454, 0.084, 24.489], [4.789, 0.167, 20.881], [0.22, 8.908, 20.347], [6.457, 5.979, 17.085], [9.584, 7.085, 23.016], [2.718, 4.593, 14.48], [2.306, 2.139, 19.991], [2.803, 0.552, 17.341], [7.493, 3.59, 14.798], [2.754, 3.055, 17.185], [1.427, 1.678, 15.625], [10.493, 8.598, 17.587], [5.263, 5.062, 16.972], [3.511, 5.847, 14.647], [4.137, 5.786, 16.209], [6.193, 1.302, 13.43], [4.917, 5.711, 13.844], [2.802, 1.73, 16.332], [8.058, 9.849, 14.548], [6.201, 0.333, 16.644], [9.938, 3.314, 15.534], [5.521, 3.663, 16.502], [7.655, 1.617, 19.884], [8.569, 3.959, 15.813], [7.203, 10.037, 17.525], [4.052, 1.694, 15.458], [2.926, 7.175, 14.481], [10.257, 2.068, 18.552], [1.216, 3.598, 14.828]]}, "structure_after_r2SCAN": {"cell_angstrom": [10.5, 10.5, 30.0], "elements": "O O O O Si O O Si O O O Si O O Si O O Si O O O O O O O O O O Si O Si O Si O O Si O Si O O O O Si O Si O O Si O O Si Si Si O O Si O O O O O Si Si O Si Si O Si Si Si O O O O O O O O O O O Hf Hf O Hf Hf O O O O O O O O O O O O O Hf O Hf O Hf O O O Hf O O O O Hf O O O O O Hf O Hf O Hf Hf Hf Hf Hf Hf Hf Hf O O O Hf Hf O O Hf O O O Hf O Hf O O O O O O P P P O O O P Li O O O O P P O O O Li", "tags": "101111010100111100110011010010011000100010010101010101110000000101001001112111112221212111222121222222121211122211112212112111112122122222221112111111111111111111111111", "positions_angstrom": [[1.131, 2.02, 9.966], [8.316, 8.392, 5.634], [5.194, 4.233, 11.688], [1.972, 0.692, 12.032], [1.626, 2.193, 11.494], [9.166, 4.771, 12.428], [6.318, 6.711, 5.455], [4.186, 3.543, 10.614], [1.421, 1.264, 5.709], [6.555, 0.684, 10.58], [6.534, 1.057, 6.134], [5.37, 5.598, 6.147], [4.434, 9.695, 10.481], [4.11, 4.779, 9.558], [8.93, 9.009, 11.662], [0.369, 2.852, 12.289], [9.181, 1.003, 5.775], [1.27, 0.757, 9.006], [7.95, 10.042, 12.473], [8.363, 2.137, 11.868], [0.269, 9.429, 5.91], [5.67, 9.144, 5.942], [8.918, 7.566, 12.397], [3.404, 7.458, 9.328], [2.613, 5.385, 7.75], [6.943, 6.045, 11.994], [7.86, 4.992, 8.311], [8.038, 2.604, 7.492], [5.379, 5.783, 12.189], [3.978, 0.631, 5.91], [2.709, 4.539, 6.366], [9.048, 6.18, 10.242], [3.781, 8.208, 10.74], [3.137, 3.019, 6.663], [5.168, 0.045, 8.207], [8.206, 8.943, 8.534], [1.311, 9.89, 9.814], [0.126, 0.5, 6.292], [1.202, 4.577, 5.773], [2.591, 0.856, 8.079], [2.833, 3.245, 11.474], [9.595, 8.329, 7.955], [6.825, 8.054, 6.216], [4.682, 7.07, 11.459], [2.78, 1.459, 6.578], [4.536, 2.057, 9.965], [8.992, 4.563, 5.972], [8.52, 6.12, 11.784], [10.44, 6.802, 5.981], [8.628, 0.502, 17.33], [10.389, 5.257, 6.454], [1.444, 9.76, 11.43], [3.793, 6.082, 8.59], [10.428, 9.542, 11.921], [9.453, 3.648, 10.092], [7.237, 0.983, 12.032], [3.939, 5.173, 5.478], [8.042, 10.459, 7.968], [7.034, 8.044, 7.845], [0.086, 0.824, 7.905], [4.993, 6.322, 7.547], [9.786, 8.22, 6.34], [7.77, 4.099, 6.961], [8.358, 8.952, 10.144], [9.235, 4.966, 9.18], [5.139, 0.514, 9.785], [6.305, 4.276, 6.303], [5.329, 0.082, 6.584], [9.419, 3.335, 11.688], [7.97, 1.132, 6.856], [10.423, 5.112, 8.088], [2.456, 8.528, 11.629], [7.104, 4.068, 19.75], [4.228, 9.074, 18.563], [5.834, 7.213, 24.027], [8.46, 1.114, 14.848], [9.263, 5.4, 18.434], [0.217, 9.899, 16.266], [9.836, 0.161, 20.43], [4.889, 5.129, 18.113], [8.597, 1.962, 22.265], [1.877, 8.959, 23.653], [4.463, 0.21, 22.554], [10.005, 3.579, 20.354], [9.71, 3.712, 22.554], [8.636, 3.268, 18.654], [5.875, 5.456, 22.071], [4.68, 7.159, 20.492], [6.849, 9.833, 18.521], [9.465, 8.66, 18.259], [8.276, 7.208, 24.08], [3.024, 0.209, 24.078], [3.348, 5.46, 22.266], [4.758, 2.042, 18.427], [0.583, 7.212, 24.025], [4.596, 3.846, 20.398], [5.834, 3.709, 24.029], [0.626, 8.958, 22.068], [3.025, 3.709, 24.081], [1.876, 5.459, 23.653], [8.276, 0.209, 24.078], [7.129, 8.958, 23.655], [7.635, 8.852, 16.348], [1.877, 1.957, 23.654], [1.944, 5.082, 19.09], [0.625, 5.46, 22.067], [8.648, 5.514, 15.72], [5.675, 8.814, 19.775], [6.954, 7.11, 19.097], [3.347, 1.961, 22.265], [8.599, 8.959, 22.264], [8.596, 5.46, 22.263], [8.274, 6.914, 17.242], [8.051, 3.234, 16.72], [10.131, 7.428, 16.323], [1.309, 8.461, 18.052], [8.275, 3.711, 24.081], [5.875, 1.951, 22.072], [3.487, 0.368, 18.733], [0.624, 1.951, 22.069], [3.332, 3.734, 18.597], [1.772, 10.432, 19.764], [7.127, 1.958, 23.656], [5.864, 5.614, 19.915], [5.963, 2.174, 19.984], [0.228, 5.427, 19.837], [0.61, 1.705, 19.914], [6.301, 2.086, 15.038], [4.462, 3.711, 22.558], [9.963, 1.358, 16.019], [3.025, 7.209, 24.079], [5.875, 8.957, 22.071], [10.153, 7.219, 20.469], [9.713, 0.21, 22.552], [7.128, 5.459, 23.656], [3.347, 8.96, 22.264], [0.584, 3.711, 24.023], [4.462, 7.211, 22.555], [5.835, 0.211, 24.027], [0.584, 0.21, 24.025], [4.896, 0.283, 20.411], [0.316, 9.025, 19.859], [6.413, 6.283, 16.574], [9.713, 7.21, 22.552], [2.602, 4.821, 14.177], [2.443, 2.258, 19.547], [2.86, 0.678, 16.879], [7.55, 3.645, 14.372], [2.808, 3.171, 16.769], [1.52, 1.816, 15.146], [10.605, 8.636, 17.107], [5.28, 5.285, 16.567], [3.433, 6.033, 14.423], [3.986, 5.906, 15.999], [6.204, 1.361, 13.202], [4.885, 5.822, 13.731], [2.866, 1.873, 15.891], [7.974, 9.8, 14.465], [6.324, 0.502, 16.346], [9.96, 3.419, 15.237], [5.557, 3.908, 16.047], [7.741, 1.72, 19.426], [8.57, 4.038, 15.432], [7.373, 10.174, 17.129], [4.138, 1.859, 15.055], [2.927, 7.392, 14.257], [10.368, 2.208, 18.102], [1.146, 3.717, 14.303]]}, "run_times": ["melt and quench of 2 cells with the learned potential PET-MAD, 64 runs (168 atoms): 2,181 to 4,657 s each on 4 vCPUs (AMD EPYC, Intel Xeon).", "r²SCAN relaxation, 128 runs (168 atoms): 106 to 568 s each on 16 vCPUs (AMD EPYC, Intel Xeon).", "HSE06 single point, 4 runs (168 atoms): 390 to 736 s each on 16 vCPUs (AMD EPYC, Intel Xeon)."]}